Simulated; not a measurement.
{"formula": "LiTl2CuTe2", "space_group": "Ibam", "property": "electric field gradients and quadrupole couplings", "method": {"name": "r²SCAN+rVV10", "program": "dft", "known_error": "In our tests on 74 crystals, 83 quadrupole couplings of various elements lay typically 10% from the measured ones, and within 25% four times in five, though small ones can be far off."}, "notes": ["The gradients are for atoms at rest. Vzz is the tensor's principal value of largest size. A coupling is the size of eQVzz/h, for the isotope's tabulated quadrupole moment Q (Stone, IAEA, INDC(NDS)-0833, 2021).", "Spin–orbit coupling is left out, which can move the gradients at and beside Tl and Te. In our tests it moved some heavy elements' by next to nothing, and Bi's in Bi₂Se₃ by over half.", "We haven't compared a gradient at Tl with measurement, so the known error doesn't cover it.", "The remaining notes are on the crystal's structure and ground state.", "r²SCAN+rVV10 puts Cu's and Ag's filled d levels too high, so such a compound's gap is typically 0.6 to 1.1 eV too narrow, and can close.", "With spin–orbit coupling a gap in r²SCAN+rVV10 is usually too narrow, so it needn't be nearer the real one than the gap without."], "structure": {"cell": {"a": 6.507, "b": 15.294, "c": 6.501}, "sites": [["Li", "4a", 0, 0, 0.25], ["Tl", "8j", 0.247, 0.3304, 0], ["Cu", "4b", 0.5, 0, 0.25], ["Te", "8j", 0.2365, 0.5973, 0]], "relaxed_in": "r²SCAN+rVV10", "starting_structure": "a calculated one from the Alexandria database"}, "values": {"sites": {"Li": {"Vzz_1e21_V_per_m2": 0.044, "asymmetry": 0.14, "isotope": "7Li", "quadrupole_coupling_size_MHz": 0.042, "highest_NQR_line_MHz": 0.021}, "Tl": {"Vzz_1e21_V_per_m2": 3.61, "asymmetry": 0.72}, "Cu": {"Vzz_1e21_V_per_m2": -0.33, "asymmetry": 0.27, "Vzz_axis": "along a", "isotope": "63Cu", "quadrupole_coupling_size_MHz": 1.76, "highest_NQR_line_MHz": 0.891}, "Te": {"Vzz_1e21_V_per_m2": -8.97, "asymmetry": 0.47}}}, "ground_state": {"method": "r²SCAN+rVV10", "program": "dft", "energy_above_hull_meV_per_atom": 50, "magnetic_order": "none"}, "notes_on_the_results": {"notes": ["By Löwdin's projections, Cu's d orbitals hold 9.83 electrons, and dxy + dx²−y² − (dxz + dyz)/2 − dz² is 0.00, with z along the axis of Vzz. These counts move charge from anions to cations, so they compare only between sites with like neighbours, and to about 0.03 electron. A positive imbalance makes Vzz more positive, but uneven p orbitals, which aren't counted, often outweigh it."]}, "run_times": {"this_property": ["r²SCAN+rVV10 single point with electric field gradients (12 atoms, 120 k-points): 41 s on 4 vCPUs (Intel Xeon).", "r²SCAN+rVV10 single point (12 atoms, 120 k-points): 44 s on 4 vCPUs (Intel Xeon).", "Together these used 5.7 vCPU-minutes."]}}